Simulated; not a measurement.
{"formula": "Zr6Co7Al16", "space_group": "Fm-3m", "property": "surface energy and work function", "of": {"face": "(1 0 0)", "terminations": ["4 Al, with Zr at 0.39 Å beneath it as cut", "4 Al, with Zr4Co3 at 1.42 Å beneath it as cut"]}, "method": {"name": "r²SCAN on a slab", "program": "dft", "known_error": "In our r²SCAN tests on four faces of Fe and Ni, work functions were 0.25 to 1.0 eV too low, and Fe's mean surface energy matched measurement; other magnets' are untested."}, "notes": ["The surface stress is rough: in our test on one face of a metal, it went from 0.8 to 1.9 N/m with the mesh and the thickness.", "The moments are sizes, for each element's outermost atoms, however deep those lie. Each is within a sphere whose radius is about 0.4 of its atom's shortest bond, so a change in that bond at the face changes the value by that alone.", "The cut breaks 16.7 Al–Al (2.71 Å), 16.7 Co–Al (2.45 to 2.65 Å), 16.7 Zr–Al (2.86 to 2.97 Å), 5.6 Zr–Co (3.06 Å) and 5.6 Zr–Zr (3.38 Å) bonds per nm², for the two new faces together.", "The slab's two sides differ, so its energy and stress are their means, and any pair of numbers is in the order of the terminations.", "The slab is bare and stoichiometric. A learned potential (PET-OMat) chose its cut and starting positions, from which r²SCAN relaxed it, with its middle held. A reconstruction may have been missed, and no other thickness was tried.", "The remaining notes are on the crystal's structure and ground state.", "r²SCAN puts the magnetic metals Cr, Fe and Co too low in energy beside many of their compounds, so one that has been made can seem unstable, most of all where that element is among its competing phases.", "r²SCAN can give a metal moments that are too large, or that the real one lacks, and can choose the wrong order."], "caution": "Some of these results are doubtful; see the notes after them.", "structure": {"cell": {"a": 12.005}, "sites": [["Zr", "24e", 0.3009, 0, 0], ["Co", "4a", 0, 0, 0], ["Co", "24d", 0, 0.25, 0.25], ["Al", "32f", 0.1184, 0.1184, 0.1184], ["Al", "32f", 0.3332, 0.3332, 0.3332]], "relaxed_in": "r²SCAN", "starting_structure": "a calculated one from the Materials Project", "slab": {"atoms": 58, "thickness_A": 12.0, "surface_cell": {"a": 8.49, "b": 8.49, "gamma": 90.0}}}, "values": {"mean_surface_energy_J_per_m2": 2.13, "work_function_eV": [4.24, 4.13], "mean_tensile_surface_stress_averaged_over_directions_N_per_m": 1.1, "outer_atoms_move_out_from_slab_middle_A": [{"Al": -0.04}, {"Al": -0.23}], "moment_within_spheres_of_topmost_atoms_μB": [{"Co": 1.04}, {"Co": 1.03}], "their_moment_within_spheres_in_the_crystal_μB": [{"Co": 0.84}, {"Co": 0.79}]}, "ground_state": {"method": "r²SCAN", "program": "dft", "energy_above_hull_meV_per_atom": 4, "magnetic_order": "ferrimagnetic"}, "notes_on_the_results": {"notes": ["The slab was started in the crystal's magnetic order, and no other was tried, but the spins of some Co atoms near a face turned over."]}, "run_times": {"this_property": ["The learned potential PET-OMat, first guess at the structure, which DFT may not use (29 atoms): 13 s on 4 vCPUs (Intel Xeon).", "The learned potential PET-OMat, screening and relaxations of candidate slabs, 4 runs: from 59 s (at most 96 atoms, 1 face) to 2.3 min (at most 96 atoms, 4 faces) on 16 vCPUs, summing to 5.9 min.", "r²SCAN relaxation in a fixed cell, 3 runs (spin-polarised, cell with vacuum, 5 steps): from 1.8 min (58 atoms, 25 k-points) to 3.6 min (87 atoms, 15 k-points) on 16 vCPUs (AMD EPYC), summing to 7.8 min.", "r²SCAN single point, 6 runs (spin-polarised): from 95 s (58 atoms, 49 k-points, cell with vacuum) to 4.4 min (87 atoms, 35 k-points, cell with vacuum) on 16 vCPUs (AMD EPYC), summing to 16 min.", "Together these used 8.1 vCPU-hours.", "These runs were for 3 cuts of its faces together."]}}